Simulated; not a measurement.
{"formula": "Ca2Sn", "space_group": "Pnma", "property": "Seebeck coefficient against doping and temperature", "of": {"carriers": "electrons"}, "method": {"name": "Boltzmann equation at a constant relaxation time, on HSE06's bands with spin–orbit coupling, as our own script fitted them to its levels and r²SCAN's", "program": "The DFT code and BoltzTraP2 26.3.1", "known_error": "In our tests on 16 doped crystals with gaps under 1 eV in r²SCAN, it missed 66 measured coefficients by 20 μV/K in the median, and nine in ten by under 70. Our checks add no k-points between the lines that a note describes, so a value can occasionally be off by several times what they show, above all where many bands cross near an edge, as in a supercell."}, "notes": ["Each mass is that of one parabolic band with as many electrons and the same conductivity or Seebeck coefficient. Those are of the electrons alone, and count the undoped crystal's own among them.", "The values without an axis are for grains of all orientations side by side.", "While one sign of carrier conducts, the coefficient depends on how the relaxation time changes with energy, and not on its length. The second set of values has scattering in proportion to the density of states, which in doped crystals missed measurements by more, nearly always falling short, and sometimes had the wrong sign.", "The highest power factor is sought among the dopings of 10¹⁷ to 10²¹ per cm³ that give the coefficient the carriers' own sign, and leave the Fermi level within 0.5 eV of the gap.", "Doping only moves the Fermi level in the static crystal's bands, which is crude at 10²¹ per cm³. Phonon drag and polarons are left out, and whether the crystal can be so doped or so heated isn't calculated."], "caution": "Some of these results are doubtful; see the notes after them.", "structure": {"cell": {"a": 7.926, "b": 5.067, "c": 9.532}, "sites": [["Ca", "4c", 0.0216, 0.25, 0.1839], ["Ca", "4c", 0.1574, 0.25, 0.5715], ["Sn", "4c", 0.2508, 0.25, 0.8921]], "relaxed_in": "r²SCAN", "starting_structure": "a calculated one from the Materials Project"}, "values": {"net_doping_per_cm3": [1e+18, 1e+19, 1e+20, 1e+21], "seebeck_coefficient_microvolt_per_K": {"300 K": [-436, -256, -122, -36], "600 K": [-269, -371, -200, -76], "900 K": [-80, -249, -255, -111]}, "seebeck_coefficient_with_scattering_by_density_of_states_microvolt_per_K": {"300 K": [-317, -134, -49, -8], "600 K": [-83, -246, -104, -20], "900 K": [87, -56, -149, -38]}, "seebeck_coefficient_by_axis_microvolt_per_K": {"a": {"300 K": [null, null, -136, -44], "600 K": [null, -370, -219, -89], "900 K": [156, null, -266, -122]}, "b": {"300 K": [-411, -232, -109, -39], "600 K": [-457, -360, -190, -77], "900 K": [-324, -366, -251, -109]}, "c": {"300 K": [-493, -304, -134, -23], "600 K": [-393, -391, -205, -63], "900 K": [-201, -320, -255, -104]}}, "conductivity_over_relaxation_time_1e18_per_ohm_m_s": {"300 K": [0.099, 0.95, 8.1, 47], "600 K": [0.16, 0.77, 7.0, 46], "900 K": [0.84, 1.0, 6.0, 44]}, "conductivity_over_relaxation_time_by_axis_1e18_per_ohm_m_s": {"a": {"300 K": [null, null, 4.6, 34], "600 K": [0.15, 0.45, 4.2, 34], "900 K": [1.1, 0.99, 3.9, 33]}, "b": {"300 K": [0.19, 1.7, 12, 66], "600 K": [0.19, 1.2, 10, 64], "900 K": [0.79, 1.3, 8.5, 60]}, "c": {"300 K": [0.064, 0.67, 7.6, 42], "600 K": [0.12, 0.68, 6.6, 41], "900 K": [0.6, 0.87, 5.5, 38]}}, "undoped_seebeck_coefficient_microvolt_per_K": {"300 K": -71, "600 K": -53, "900 K": -54}, "undoped_seebeck_coefficient_with_scattering_by_density_of_states_microvolt_per_K": {"300 K": -29, "600 K": 103, "900 K": 102}, "undoped_seebeck_coefficient_by_axis_microvolt_per_K": {"a": {"300 K": 509, "600 K": 265, "900 K": 174}, "b": {"300 K": -660, "600 K": -401, "900 K": -312}, "c": {"300 K": null, "600 K": -230, "900 K": -179}}, "undoped_conductivity_over_relaxation_time_1e18_per_ohm_m_s": {"300 K": 0.0012, "600 K": 0.13, "900 K": 0.84}, "undoped_conductivity_over_relaxation_time_by_axis_1e18_per_ohm_m_s": {"a": {"300 K": 0.0015, "600 K": 0.19, "900 K": 1.2}, "b": {"300 K": 0.0013, "600 K": 0.13, "900 K": 0.75}, "c": {"300 K": 0.00061, "600 K": 0.089, "900 K": 0.59}}, "undoped_carriers_of_each_sign_per_cm3": {"300 K": 6100000000000000.0, "600 K": 8.9e+17, "900 K": 6.8e+18}, "fermi_level_above_the_conduction_band_bottom_eV": {"300 K": [-0.05, 0.01, 0.1, 0.3], "600 K": [-0.17, -0.07, 0.07, 0.29], "900 K": [-0.21, -0.16, 0.01, 0.27]}, "conductivity_mass_in_electron_masses": {"300 K": [0.29, 0.3, 0.35, 0.6], "600 K": [0.37, 0.37, 0.4, 0.61], "900 K": [0.45, 0.45, 0.48, 0.65]}, "seebeck_mass_in_electron_masses": {"300 K": [0.64, 0.72, 0.99, 1.2], "600 K": [0.94, 0.95, 1.0, 1.3], "900 K": [1.1, 1.1, 1.1, 1.4]}, "highest_power_factor_over_relaxation_time_1e10_W_per_m_K2_s": {"300 K": 12, "600 K": 31, "900 K": 54}, "doping_at_that_power_factor_per_cm3": {"300 K": 1e+20, "600 K": 2e+20, "900 K": 6e+20}, "seebeck_coefficient_at_that_power_factor_microvolt_per_K": {"300 K": -116, "600 K": -142, "900 K": -136}, "gap_of_these_bands_eV": 0.37}, "ground_state": {"method": "r²SCAN", "program": "dft", "energy_above_hull_meV_per_atom": 0, "magnetic_order": "none"}, "notes_on_the_results": {"notes": ["The bands are r²SCAN's, corrected by a fit to HSE06's own levels at 38 k-points. Near the edges the fit misses a point that is left out of it by about 6 meV, on average.", "The bands have a gap of 0.37 eV, against a gap of 0.29 eV in r²SCAN with spin–orbit coupling. HSE06 was made self-consistent on a thin k-mesh, which can widen a narrow gap by about 0.05 eV.", "Within 0.3 eV of their bottom, the conduction bands have minima at Γ (one valley), at the zone-boundary point k = (0, 0.5, 0.5) (one valley, shared by 2 bands, 0.05 eV higher) and at a point near k = (0, 0.39, 0) (2 valleys, 0.08 eV higher). Here k is in the reciprocal axes of the conventional cell. Valleys with a barrier of under 15 meV between them count as one. Where two bands cross, the interpolation can make the crossing look like a valley.", "The sums count the calculated bands' states within 1.2 eV of the band edges, with BoltzTraP2's limit on the Fermi function's argument (fd._FD_XMAX) set to 60. For the second set, our script finds the mean squared velocity at each energy in bins of 0.005 meV, on up to eight randomly shifted k-meshes.", "BoltzTraP2 interpolated the bands from 959 k-points that symmetry leaves distinct, and misses further points near the edges by about 2 meV. The crystal's lattice planes lie up to 9.5 Å apart, so each k-point near a band edge was put on a line of 12 across the zone, at right angles to those planes. As a check, the sums were repeated with lines of half as many, and with a Fourier series that is smoother from one line to the next, each time with other random shifts. That changes the given tables of Seebeck coefficients and conductivities by 5% or less, with a coefficient's size taken as at least 86 μV/K and at most 500. Any that it changes by over 5%, or doesn't give, is null, as is an axis's coefficient wherever its conductivity is. So is any mass or power factor that rests on one, or itself changes by over 10%, or whose best doping isn't settled.", "The undoped crystal's own electrons and holes change the coefficient by 10 μV/K or more up to 10¹⁸ per cm³ at 600 K and up to 10¹⁹ at 900 K, and the second set's often at heavier doping and lower temperature too. Those values hang on the gap, and on giving electrons and holes the same relaxation time.", "The undoped values hang on the gap, and the coefficient above all on the assumption that electrons and holes have the same relaxation time. At 600 and 900 K the two sets disagree even in its sign, so the bands alone don't settle it. At 300 K they hold only for a perfect crystal, since a real one's defects can outnumber so few carriers.", "The remaining notes are on the crystal's structure and ground state.", "In r²SCAN, a gap as narrow as this crystal's is often half the real one, or less."]}, "run_times": {"this_property": ["r²SCAN+SOC single point with band energies, 15 runs (12 atoms, 54 k-points): from 17 s (bands at 8 k-points) to 6.1 min (bands at 102 k-points) on 16 vCPUs, summing to 23 min.", "Gaussian-process model of a hybrid's correction to the bands, 3 runs: 1 to 2 s each on 4 vCPUs (AMD EPYC), summing to 4 s.", "HSE06+SOC single point with band energies, 3 runs (12 atoms, 18 k-points, light settings): from 1.8 min (bands at 9 k-points) to 2.4 min (bands at 12 k-points) on 32 vCPUs (AMD EPYC), summing to 6.1 min.", "BoltzTraP2, band interpolation and Boltzmann transport, 3 runs (12 atoms, 14 bands): from 18 s to 30 s (both of those: 959 irreducible k-points) on 4 vCPUs (AMD EPYC), summing to 77 s.", "BoltzTraP2, band interpolation and search for valleys (12 atoms, 14 bands, 353 irreducible k-points): 11 s on 4 vCPUs (AMD EPYC).", "Together these used 9.4 vCPU-hours."]}}